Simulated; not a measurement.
{"formula": "LiSO3Cl", "space_group": "C2/m", "property": "effective masses", "method": {"name": "r²SCAN+rVV10 without spin–orbit coupling or phonons, as the bare bands' conductivity masses, averaged over each edge's carriers at 300 K", "program": "The DFT code and BoltzTraP2 26.3.1", "known_error": "We have no test on bands as narrow as its holes', whose masses depend strongly on the functional, and whose real carriers often hop as small polarons, while in our tests the electrons' masses of 12 semiconductors were 8% off HSE06's."}, "notes": ["The layers lie in the ab plane.", "A carrier's mass is the harmonic mean over directions.", "The distance to the next band is the least at one k-point, among the states within 0.1 eV of the edge.", "The remaining notes are on the crystal's structure and ground state.", "The gap in r²SCAN+rVV10 is typically 20 to 30% too narrow, by our tests."], "caution": "The crystal's structure or ground state is in some doubt; see the notes after the results.", "values": {"electron_mass_mₑ": 1.5, "electron_masses_by_direction_mₑ": {"normal to the ab plane": 0.77, "along b": 2.8, "along a": 3.0}, "electron_mass_within_layers_mₑ": 2.9, "electron_density_of_states_mass_mₑ": 1.7, "effective_density_of_conduction_states_at_300_K_per_cm3": 5.7e+19, "conduction_bottom_at": "Γ", "distance_to_the_next_conduction_band_eV": 0.44, "hole_mass_mₑ": 4.6, "hole_masses_by_direction_mₑ": {"at 15° from [10−1]": 2.8, "along b": 4.0, "at 7° from [101]": 24}, "hole_mass_within_layers_mₑ": 4.6, "hole_density_of_states_mass_mₑ": 6.2, "effective_density_of_valence_states_at_300_K_per_cm3": 3.8e+20, "valence_top_at": "Γ", "distance_to_the_next_valence_band_eV": 0.01}, "structure": {"cell": {"a": 8.715, "b": 7.554, "c": 5.845, "beta": 93.71}, "sites": [["Li", "4g", 0, 0.1918, 0], ["S", "4i", 0.2942, 0, 0.2192], ["Cl", "4i", 0.283, 0, 0.567], ["O", "4i", 0.1325, 0, 0.1334], ["O", "8j", 0.1271, 0.3384, 0.8309]], "relaxed_in": "r²SCAN+rVV10", "starting_structure": "a calculated one, made by putting other elements into a structure from the Materials Project or the Crystallography Open Database and relaxing it with the learned potential PET-OMat"}, "ground_state": {"method": "r²SCAN+rVV10", "program": "dft", "energy_above_hull_meV_per_atom": 0, "magnetic_order": "none"}, "notes_on_the_results": {"notes": ["The remaining notes are on the crystal's structure and ground state.", "The crystal's relaxation moved far from the starting structure."]}, "run_times": {"this_property": ["r²SCAN+rVV10 single point with band energies, 5 runs (12 atoms, 48 k-points): from 6 s (bands at 320 k-points) to 14 s (bands at 160 k-points) on 16 vCPUs (Intel Xeon), summing to 55 s.", "BoltzTraP2, band interpolation and Boltzmann transport (12 atoms, 8 bands, 505 irreducible k-points): 6 s on 4 vCPUs (AMD EPYC).", "Together these used 15 vCPU-minutes."]}}